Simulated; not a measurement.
{"formula": "V2Mo2Al", "space_group": "C2/m", "property": "electric field gradients and quadrupole couplings", "method": {"name": "r²SCAN", "program": "dft", "known_error": "In our tests on 74 crystals, none a known magnet or with a U, 83 quadrupole couplings lay typically 10% from the measured ones, but small ones can be far off, and in four salts with nearly degenerate d orbitals Fe's Mössbauer splittings were mostly 1.6 to 3 times too large."}, "notes": ["The gradients are for atoms at rest. Vzz is the tensor's principal value of largest size. A coupling is the size of eQVzz/h, for the isotope's tabulated quadrupole moment Q (Stone, IAEA, INDC(NDS)-0833, 2021). A site's number counts its element's sites in the structure's order.", "The gradients are those of the magnetic state, whose order, uneven filling of the orbitals or slight distortion can give a site a gradient or an asymmetry that the structure's symmetry forbids. Where it makes a site's atoms differ, the largest is given. An NQR line leaves out the hyperfine field of that order, which would split it."], "caution": "The crystal's structure or ground state is in some doubt; see the notes after the results.", "values": {"sites": {"V1": {"Vzz_1e21_V_per_m2": 0.94, "asymmetry": 0.62, "isotope": "51V", "quadrupole_coupling_size_MHz": 1.19, "highest_NQR_line_MHz": 0.244}, "V2": {"Vzz_1e21_V_per_m2": -0.92, "asymmetry": 0.31, "isotope": "51V", "quadrupole_coupling_size_MHz": 1.16, "highest_NQR_line_MHz": 0.246}, "Mo1": {"Vzz_1e21_V_per_m2": 2.49, "asymmetry": 0.48, "isotope": "95Mo", "quadrupole_coupling_size_MHz": 1.33, "highest_NQR_line_MHz": 0.382}, "Mo2": {"Vzz_1e21_V_per_m2": -2.8, "asymmetry": 0.51, "isotope": "95Mo", "quadrupole_coupling_size_MHz": 1.49, "highest_NQR_line_MHz": 0.427}, "Al": {"Vzz_1e21_V_per_m2": 0.05, "asymmetry": 0.28, "Vzz_axis": "at 83° to its shortest bond (to V)", "isotope": "27Al", "quadrupole_coupling_size_MHz": 0.16, "highest_NQR_line_MHz": 0.047}}}, "structure": {"cell": {"a": 9.177, "b": 4.339, "c": 7.617, "beta": 106.61}, "sites": [["V", "4i", 0.0617, 0, 0.3492], ["V", "4i", 0.1424, 0, 0.0439], ["Mo", "4i", 0.3565, 0, 0.4521], ["Mo", "4i", 0.4386, 0, 0.144], ["Al", "4i", 0.2506, 0, 0.7528]], "relaxed_in": "r²SCAN", "starting_structure": "a calculated one from the Alexandria database"}, "ground_state": {"method": "r²SCAN", "program": "dft", "energy_above_hull_meV_per_atom": 85, "magnetic_order": "antiferromagnetic", "kind_of_order_is_decided_in_this_method": false}, "notes_on_the_results": {"notes": ["By Löwdin's projections, Al's p orbital along the axis of Vzz holds 0.87 electrons, and the two across it 0.86 each on average. These counts move charge from anions to cations, so they compare only between sites with like neighbours, and to about 0.03 electron. In our tests an imbalance of under 0.2 electron followed the gradient poorly.", "At V1, V2, Mo1 and Mo2, a coarser mesh of k-points may change the gradient by up to a quarter, or by 0.04 × 10²¹ V/m² where it is small.", "The remaining notes are on the crystal's structure and ground state.", "The magnetic order is undecided, since the lowest states are too close to rank with confidence. DFT often gives a metal weak moments that the real one lacks, so this one's may not be real."]}, "run_times": {"this_property": ["r²SCAN single point with electric field gradients, 2 runs (10 atoms, spin-polarised): 4.2 min (1,470 k-points) and 8.9 min (2,880 k-points) on 16 vCPUs (AMD EPYC).", "r²SCAN single point (10 atoms, 576 k-points, spin-polarised): 3.9 min on 16 vCPUs (Intel Xeon).", "Together these used 4.5 vCPU-hours."]}}